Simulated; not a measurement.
{"title": "A matched pair for the selective deposition of Mo: MoO₂Cl₂, with OctPO₃H₂ as the inhibitor, on TiN(100) and on Al₂O₃", "precursor": "MoO₂Cl₂ [dichlorodioxomolybdenum]", "inhibitor": "OctPO₃H₂ [octylphosphonic acid]", "co-reactant": "H₂ [hydrogen]", "series": ["Selective deposition: MoO₂Cl₂ [dichlorodioxomolybdenum], after each inhibitor, on two surfaces. The first is bare TiN(100), and the second is amorphous Al₂O₃ with 7.2 OH per nm²"], "method": "Plane-wave PAW DFT, on periodic slabs. Learned potentials quenched any glass and proposed the poses and paths, and r²SCAN+rVV10 refined the lowest, so it gives the structures, bond lengths and charges. The other functionals' energies are single points on those structures, with hybrids only where the slab has a gap. A lower pose or path may exist, and only a few sorts of first reaction were searched. On a layer those were up to three sorts at what is left of the surface, and one attack on the inhibitor.", "known_errors": "Such calculations failed our test of whether they predict a measured selectivity. A kinetic rule, which we fixed beforehand, turned their energies into a call of growth on one surface, on the other, or with no selectivity. It was right for 22 of 50 published cases (44%), where always saying “no selectivity” is right for 25. Of the 25 selective cases it got 6 and had 3 backwards, and it called 9 of the other 25 selective. Where all the functionals agreed it was right for 19 of 38. On 24 further cases it got 11, as does that same guess. This tests the slabs, the energies and that rule together, and says nothing of any one energy's accuracy. The simpler comparisons of rates that are given here weren't tested themselves, and neither they nor the methods' agreement should be read as a forecast of whether or where a film grows. Each surface is one small, ideal patch, which is taken to stay as it is. A rate is that of the most reactive site that was found, however scarce, so a face with few such sites can seem as reactive as one with many. Steps, grain boundaries, dirt, later reactions, the precursor's decomposition in the gas and the growth of nuclei are left out, so a ratio of first steps' rates isn't a film's selectivity. This method's transition states missed our check against measurements: r²SCAN+rVV10 put 18 of 19, mostly of small molecules on silicon and metals, lower against the gas than experiments do, and was off by 0.38 eV on average (76% of their mean size, or 3.7 decades in a rate at 250 °C), and rev-vdW-DF2 by 0.30 eV (59%). A second check judged r²SCAN+rVV10's mean errors by pass marks that we fixed beforehand. Its measurements are mostly of small molecules, and its desorptions mostly of weakly bound ones, near 200 K. The 55 free-energy barriers to desorption from metals were 22% off, mostly too high, which passes, but is no better than guessing one value for all (rev-vdW-DF2 was 30% off, mostly too low, and misses). Without Au and Ag r²SCAN+rVV10's error is 32%, which would miss. The 31 on bare oxides and graphite were 18% off, which passes (rev-vdW-DF2 was 29% off, and misses). The 20 prefactors of desorption were 1.5 decades off, mostly too high, which only just passes, but is no better than guessing one value for all. The 16 free-energy barriers to a first reaction on metals were 26% off, mostly too low, which misses (rev-vdW-DF2 was 26% off, mostly too low, and misses). The 14 free-energy barriers to a layer's decomposition on metals were 51% off, mostly too high, which misses, and is no better than guessing one value for all (rev-vdW-DF2 was 50% off, and misses). The worst was four times too high, in a perfect layer that left its fragments no free site, and 3 more layers gave no value. The 10 chances that a precursor reacts at a collision were 4.2 decades off, too high in 8, which misses, and is no better than guessing one value for all (rev-vdW-DF2 was 4.0 decades off, too high in 8, and misses). About half of those references are our estimates from the dose that saturates a face, whereas the calculation is for its best site. The 12 chances that H₂ or CH₄ reacts at a collision with a metal were 1.6 decades off, too high in 12, which passes (rev-vdW-DF2 was 1.0 decades off, too high in 10, and passes). The 43 full layers' densities were 27% off, which misses. On metals the outcome was right for 42 of 43 molecules that react on heating, and 18 of 27 that leave whole, which misses. Another 5 of its slowest cases hadn't ended. No rate was checked for a precursor of Mo, Ru or Hf, on a native oxide, or for any precursor on a layer. The Al₂O₃ slab isn't in its lowest form. The values here count from the slab as it was prepared, unless they say otherwise.", "definitions": "Energies are electronic ones, in eV, with no zero-point term. A binding energy, a top and a reaction energy count from the surface and the molecule apart, and are negative where they lie lower. A reaction's top is its highest saddle, or what stands in for one, and its products may lie higher still. Its barrier is that top above the whole molecule's bound state, as it's given. No barrier was searched between that state and the gas or a path's start, so the desorption barrier is taken as the binding's size. A reaction's values are those of the site where its path was followed, and its product may lie lower at another. A table of the fastest reaction's rates takes each method's own fastest at each temperature. But on a layer each reaction's way in from the gas was followed too, and gives the top where it's the harder step. A layer's loss counts from the intact layer, with any co-reactant apart. It's that of one of the better-held molecules, so a weaker one may go sooner, and the last ones later. A method that has no value for it is given r²SCAN+rVV10's in the fates. Those and the uptakes are a freshly dosed layer's, before any co-reactant. A star marks what is bound to the surface, and ·H a molecule or ligand that has taken up a hydrogen.", "rates": {"about": "Rates are by transition-state theory, from each named method's energies on r²SCAN+rVV10's structures, with a value for each temperature. The spread is the range of the methods' logarithms. rev-vdW-DF2 and optB88-vdW are close kin, so their agreement shows little. Gases are ideal, with their translation, rigid rotation, symmetry number and spin. Calculated vibrations are r²SCAN+rVV10's harmonic ones, of the whole molecule and of the surface's light atoms that it engages. A small imaginary one counts as real, and any under 50 cm⁻¹ is raised to that. Vibrations from the clean face are r²SCAN+rVV10's harmonic ones for the same sort of state without the inhibitor, so they leave out any entropy that crowding takes. Estimated vibrations come from a rule of ours, which turns a gas's rigid motions into soft vibrations and is fitted to calculated ones, so their prefactors are only typical ones. On 919 calculated states, most of them outside that fit, it misses the free energy's thermal part by 12% on average (about 13-fold in a rate at 280 °C), and by far more with bulky ligands, so it's shifted to match a like calculated state where there is one. Every site is taken to cover 0.2 nm², to match the calculated one, to ignore its neighbours and to trap each molecule that strikes it while it's empty. Desorption follows from that by detailed balance. “At once” marks a constant over kT/h, about 10¹³ s⁻¹, where this theory fails and no spread is given. A reaction's rate is how fast an unreacted site is converted for good, if that were its only reaction. A product can fall back until its by-product leaves, or until a further step uses it up, which is assumed to take a second. Only the time that a site spends unreacted is counted, so a rate can exceed that step's. A reaction with no barrier, whose product lies below the bound molecule, is taken straight from the gas, with no wait as that molecule, so its rate is an upper limit. A layer's group that leaves as a molecule counts as lost only once it's in the gas. An H atom that splits off an arriving molecule on a metal is assumed not to return. The rate includes the wait for a molecule, so it can't exceed the collisions, and methods that all reach that limit may still differ on the barrier. Tunnelling, other conformers and a weakly bound molecule's free gliding are left out, so the spread isn't the whole error. These are single steps on an ideal face, and not rates of growth.", "celsius": [250, 400, 550], "pressures_Pa": {"precursor": 10, "inhibitor": 100, "co-reactant": 100}}, "surfaces": {"TiN(100)": {"is": "bare TiN(100)", "work_function_eV": {"r²SCAN+rVV10": 2.79}}, "Al₂O₃": {"is": "amorphous Al₂O₃ with 7.2 OH per nm²", "note": "This is one patch of 1.1 nm² of one glass, whose sites differ from each other and from other patches'.", "slab's_band_edges_from_the_vacuum_eV": {"r²SCAN+rVV10": {"highest_filled": -6.72, "lowest_empty": -2.13}, "HSE06-D3(BJ)": {"highest_filled": -7.6, "lowest_empty": -1.92}}}}, "precursor_on_the_clean_surfaces": {"TiN(100)": {"cell": "1.16 nm², 104 atoms before the gas, 3×3 k-points and 540 eV", "whole_molecule": {"held_by": "2 bonds between its O and the face's Ti, 1 bond between its Mo and the face's N and 2 bonds between its Cl and the face's Ti", "shortest_distances_Å": {"its O to the face's Ti": 1.91, "its Mo to the face's N": 2.03, "its Cl to the face's Ti": 2.45}, "its_most_stretched_bond": "Mo–Cl, by 13%", "bader_charge_of_the_bound_molecule_e": -1.6, "binding_energy_eV": {"r²SCAN+rVV10": -4.87, "rev-vdW-DF2": -4.16, "optB88-vdW": -4.36, "spread": "0.71 eV (15%)"}, "vibrations": "calculated", "desorption": {"log10_prefactor_per_second_at_400_C": 18.5, "log10_rate_constant_per_second": {"r²SCAN+rVV10": [-27.1, -16.9, -10.5], "rev-vdW-DF2": [-20.3, -11.6, -6.1], "optB88-vdW": [-22.2, -13.1, -7.4], "spread": [6.8, 5.3, 4.4]}}}, "fastest_reaction_by_r²SCAN+rVV10_at_400_C": {"equation": "MoO₂Cl₂ → MoO₂Cl* + Cl*", "doubts": ["Some of these results are doubtful; see the notes after them."], "sort": "scission of its Mo–Cl bond", "lengths_at_its_top_Å": {"Mo–Cl, parting": 4.0}, "bader_charge_of_the_gas's_atoms_at_its_end_e": -1.69, "reaction_energy_eV": {"r²SCAN+rVV10": -4.26, "rev-vdW-DF2": -3.53, "optB88-vdW": -3.77, "spread": "0.73 eV (17%)"}, "vibrations": "calculated", "log10_prefactor_per_second_at_400_C": 12.6, "notes_on_the_results": {"doubts": ["By r²SCAN+rVV10 at 400 °C its product mostly falls back, so its rate rests on the assumed further step, and would be higher if that is quicker."]}}}, "Al₂O₃": "It isn't given here."}, "inhibitor_on_the_clean_surfaces": {"TiN(100)": {"cell": "1.78 nm², 160 atoms before the gas, 3×3 k-points and 540 eV", "doubts": ["Some of these results are doubtful; see the notes after them."], "whole_molecule": {"held_by": "1 bond between its P and the face's N, 3 bonds between its O and the face's Ti and 1 hydrogen bond between its H and the face's N", "shortest_distances_Å": {"its P to the face's N": 1.66, "its O to the face's Ti": 2.1, "its H to the face's N": 2.38}, "its_most_stretched_bond": "P–O, by 16%", "bader_charge_of_the_bound_molecule_e": -0.1, "binding_energy_eV": {"r²SCAN+rVV10": -2.24, "rev-vdW-DF2": -1.81, "optB88-vdW": -2.08, "spread": "0.43 eV (19%)"}, "vibrations": "calculated", "desorption": {"log10_prefactor_per_second_at_400_C": 22.5, "log10_rate_constant_per_second": {"r²SCAN+rVV10": [1.9, 6.5, 9.4], "rev-vdW-DF2": [6.1, 9.8, 12.1], "optB88-vdW": [3.5, 7.7, 10.4], "spread": [4.2, 3.3, 2.7]}}}, "fastest_reaction_by_r²SCAN+rVV10_at_400_C": {"equation": "OctPO₃H₂ → C₈H₁₈O₃P* + H*, by O–H scission, with the H going to the face's N", "doubts": ["Some of these results are doubtful; see the notes after them."], "sort": "scission of its O–H bond at the face's N", "bader_charge_of_the_gas's_atoms_at_its_end_e": -0.47, "reaction_energy_eV": {"r²SCAN+rVV10": -3.02, "rev-vdW-DF2": -2.54, "optB88-vdW": -2.87, "spread": "0.48 eV (16%)"}, "vibrations": "calculated", "notes_on_the_results": {"doubts": ["No barrier was found on the path to its product, so its rate is an upper limit.", "On its path the molecule comes near its periodic image, so the values include that contact."]}}, "notes_on_the_results": {"doubts": ["The bound molecule comes within 2.5 Å of its periodic image, so its energy includes that contact.", "The bound molecule's P has become five-fold, by a covalent bond to the face's N. The binding includes that addition, and no barrier to it was searched for."]}}, "Al₂O₃": {"cell": "2.22 nm², 222 atoms before the gas, 1×1 k-points and 540 eV", "doubts": ["Some of these results are doubtful; see the notes after them."], "whole_molecule": {"held_by": "1 bond between its O and the face's Al and 2 hydrogen bonds between its H and the face's O", "shortest_distances_Å": {"its O to the face's Al": 1.85, "its H to the face's O": 1.37}, "its_most_stretched_bond": "O–H, by 13%", "bader_charge_of_the_bound_molecule_e": -0.12, "binding_energy_eV": {"r²SCAN+rVV10": -2.93, "rev-vdW-DF2": -2.66, "optB88-vdW": -2.98, "HSE06-D3(BJ)": -2.96, "ωB97M-V": -2.87, "spread": "0.32 eV (11%)"}, "vibrations": "calculated", "desorption": {"log10_prefactor_per_second_at_400_C": 22.6, "log10_rate_constant_per_second": {"r²SCAN+rVV10": [-5.1, 1.1, 5.0], "rev-vdW-DF2": [-2.5, 3.1, 6.7], "optB88-vdW": [-5.6, 0.7, 4.7], "HSE06-D3(BJ)": [-5.4, 0.8, 4.8], "ωB97M-V": [-4.5, 1.6, 5.4], "spread": [3.1, 2.4, 2.0]}}}, "fastest_reaction_by_r²SCAN+rVV10_at_400_C": {"equation": "OH* + OctPO₃H₂ → C₈H₁₈O₃P* + H₂O", "sort": "condensation of its O–H with the face's O–H group", "the_same_with_the_product_settled_to_a_lower_form_which_the_rates_do_not_use_eV": {"r²SCAN+rVV10": -1.42, "rev-vdW-DF2": -1.17, "optB88-vdW": -1.48, "HSE06-D3(BJ)": -1.58, "ωB97M-V": -1.54, "spread": "0.41 eV (29%)"}, "vibrations": "calculated and estimated", "notes_on_the_results": {"doubts": ["No barrier was found on the path to its product."]}}, "other_reactions": [{"equation": "OctPO₃H₂ → C₈H₁₈O₃P* + H*, by O–H scission", "doubts": ["Some of these results are doubtful; see the notes after them."], "r²SCAN+rVV10": {"reaction_energy_eV": -2.74}, "notes_on_the_results": {"doubts": ["At 400 °C its product mostly falls back.", "Its reaction energy is that of a lower form of the product, to which no way was calculated."]}}], "notes_on_the_results": {"doubts": ["One of the face's protons moved to, or well towards, another atom under the bound molecule. The binding includes that, and no barrier to it was searched for."]}}}, "inhibitor_layers": {"TiN(100)": {"form": "a layer of PC₈H₁₈O₃ from OctPO₃H₂, held by O–Ti bonds (OctPO₃H₂ → PC₈H₁₈O₃* + ½ H₂)", "doubts": ["Some of these results are doubtful; see the notes after them."], "molecules_in_the_cell": 9, "molecules_per_nm2": 5.0, "height_Å": 13.1, "bonds_to_the_face": {"O–Ti": {"for_each_molecule": 2.0, "mean_Å": 2.05}}, "share_of_the_face_hidden_from_above": 1.0, "widest_opening_from_above_Å": 0.3, "widest_opening_with_one_missing_Å": 0.0, "energy_of_adding_the_first_eV": {"r²SCAN+rVV10": -3.73, "rev-vdW-DF2": -3.21, "optB88-vdW": -3.6, "spread": "0.52 eV (14%)"}, "loss_by_heat": {"equation": "4 PC₈H₁₈O₃* → P₂C₁₆H₃₄O₅* + PC₈H₁₉O₃* + PC₈H₁₇O₃* + H₂O*", "doubts": ["An acid's layer on a metal may also decompose by C–H scission, which wasn't searched, and so may go far sooner than this.", "Some of these results are doubtful; see the notes after them."], "reaction_energy_eV": {"r²SCAN+rVV10": 1.47, "rev-vdW-DF2": 1.31}, "vibrations": "calculated and estimated", "log10_rate_of_crossing_its_top_per_molecule_per_second": {"r²SCAN+rVV10": [-6.6, -2.2, 0.7], "rev-vdW-DF2": [-3.9, -0.1, 2.4], "optB88-vdW": [-3.5, 0.3, 2.7], "spread": [3.1, 2.5, 2.0]}, "notes_on_the_results": {"doubts": ["By r²SCAN+rVV10 at 400 °C its product mostly falls back, so its rate of crossing is an upper limit on its decomposing by this path.", "A stretch of its way has no located saddle, and a higher one may lie there.", "Its saddle is very loose, or another motion's.", "Bonds other than its own changed too, and the energies include that.", "In 4 PC₈H₁₈O₃* → P₂C₁₆H₃₄O₅* + PC₈H₁₉O₃* + PC₈H₁₇O₃* + H₂O* nothing was followed to the gas. Its products lie where the path ended, which may be far above their lowest places. So the molecule may decompose nearly as fast as it crosses that top."]}}, "loss_by_H₂": {"equation": "C₈H₁₈O₃P* + H₂ → OctPO₃H₂ + H*", "doubts": ["Some of these results are doubtful; see the notes after them."], "note": "In r²SCAN+rVV10 its top is crossed far faster than this, and the rate is set by the escape of what leaves.", "reaction_energy_with_the_by_product_adsorbed_eV": {"r²SCAN+rVV10": 1.14, "rev-vdW-DF2": 1.25, "optB88-vdW": 1.29, "spread": "0.15 eV (13%)"}, "reaction_energy_with_the_by_product_in_the_gas_eV": {"r²SCAN+rVV10": 4.43, "rev-vdW-DF2": 4.13, "optB88-vdW": 4.82, "spread": "0.69 eV (16%)"}, "vibrations": "calculated", "log10_rate_per_molecule_per_second": {"r²SCAN+rVV10": [-29.4, -19.8, -13.8], "rev-vdW-DF2": [-26.4, -17.5, -11.9], "optB88-vdW": [-33.1, -22.7, -16.2], "spread": [6.7, 5.2]}, "notes_on_the_results": {"doubts": ["Its saddle is very loose, or another motion's."]}}, "notes_on_the_results": {"doubts": ["One more molecule wasn't tried, as the search stops at 20 molecules or 440 atoms, so the layer may not be full.", "The program warned of the cell with 8 molecules (density in vacuum).", "The program warned of the cell with 9 molecules (density in vacuum).", "The program warned of the layer with a hole (density in vacuum)."]}}, "Al₂O₃": {"doubts": ["Some of these results are doubtful; see the notes after them."], "molecules_in_the_cell": 5, "molecules_per_nm2": 4.5, "height_Å": 12.2, "bonds_to_the_face": {"O–Al": {"for_each_molecule": 1.0, "mean_Å": 1.86}}, "hydrogen_bonds": {"the face's O–H to its O": {"for_each_molecule": 1.2, "mean_Å": 1.72}, "its O–H to the face's O": {"for_each_molecule": 0.4, "mean_Å": 1.75}}, "share_of_the_face_hidden_from_above": 0.99, "widest_opening_from_above_Å": 0.8, "widest_opening_with_one_missing_Å": 1.6, "face's_protons_left_in_the_cell": {"O–H": 12}, "energy_of_adding_the_first_eV": {"r²SCAN+rVV10": -2.69, "rev-vdW-DF2": -2.44, "optB88-vdW": -2.8, "HSE06-D3(BJ)": -2.7, "ωB97M-V": -2.7, "spread": "0.36 eV (13%)"}, "notes_on_the_results": {"doubts": ["A proton moved as the first molecule relaxed, so that its energy is that of PC₈H₁₈O₃, and not quite its equation's."]}}}, "precursor_on_a_full_layer": {"TiN(100)": {"note": "These take the layer as given, though r²SCAN+rVV10 doesn't show it to stay at 550 °C.", "cell": "1.78 nm², with 430 atoms in the slab and its layer, 2×2 k-points and a cutoff of 540 eV", "whole_molecule": {"held_by": "no bond or hydrogen bond, going by distances", "shortest_distances_Å": {"its Mo to an inhibitor's H": 3.04}, "height_of_its_Mo_above_the_undisturbed_layer's_highest_heavy_atom_Å": 1.2, "bader_charge_of_the_bound_molecule_e": -0.26, "binding_energy_eV": {"r²SCAN+rVV10": -0.58, "rev-vdW-DF2": -0.32, "optB88-vdW": -0.51, "spread": "0.26 eV (45%)"}, "vibrations": "estimated", "desorption": {"log10_rate_constant_per_second": {"r²SCAN+rVV10": [12.2, "at once", "at once"], "rev-vdW-DF2": ["at once", "at once", "at once"], "optB88-vdW": [12.9, "at once", "at once"]}}}, "other_reactions": [{"equation": "MoO₂Cl₂ → MoO₂Cl* + Cl*", "r²SCAN+rVV10": {"reaction_energy_eV": -0.07}, "notes_on_the_results": {"doubts": ["It rises to its products, with no saddle.", "At 400 °C its product mostly falls back."]}}]}, "Al₂O₃": {"note": "These take the layer as given, though r²SCAN+rVV10 doesn't show it to stay at 250 or 400 or 550 °C.", "cell": "1.11 nm², with 266 atoms in the slab and its layer, 1×1 k-points and a cutoff of 540 eV", "whole_molecule": {"held_by": "no bond or hydrogen bond, going by distances", "shortest_distances_Å": {"its Mo to an inhibitor's H": 2.96}, "height_of_its_Mo_above_the_undisturbed_layer's_highest_heavy_atom_Å": -0.2, "bader_charge_of_the_bound_molecule_e": -0.02, "binding_energy_eV": {"r²SCAN+rVV10": -0.44, "rev-vdW-DF2": -0.34, "optB88-vdW": -0.51, "HSE06-D3(BJ)": -0.51, "ωB97M-V": -0.45, "spread": "0.17 eV (39%)"}, "vibrations": "estimated", "desorption": {"log10_rate_constant_per_second": {"r²SCAN+rVV10": ["at once", "at once", "at once"], "rev-vdW-DF2": ["at once", "at once", "at once"], "optB88-vdW": [12.8, "at once", "at once"], "HSE06-D3(BJ)": [12.9, "at once", "at once"], "ωB97M-V": ["at once", "at once", "at once"]}}}, "other_reactions": [{"equation": "O–H* + MoO₂Cl₂ → O–MoO₂Cl* + HCl", "doubts": ["Some of these results are doubtful; see the notes after them."], "r²SCAN+rVV10": {"reaction_energy_with_the_by_product_in_the_gas_eV": 2.08}, "notes_on_the_results": {"doubts": ["Its saddle wasn't followed down to the reactants and the products.", "In the learned potential its products didn't keep the equation's bonds while they lay together on the surface, so only their energy apart is given.", "The search met a form of the layer that lies 0.73 eV below the one that it was given, and its energies count from that.", "Other bonds changed too, or an inhibitor was pushed up, and the energies include that."]}}], "notes_on_the_results": {"doubts": ["The search met a form of the layer that lies 0.73 eV below the one that it was given, and its energies count from that."]}}}, "precursor_on_a_layer_with_one_molecule_missing": {"TiN(100)": {"note": "These take the layer as given, though r²SCAN+rVV10 doesn't show it to stay at 550 °C.", "cell": "1.78 nm², with 400 atoms in the slab and its layer, 2×2 k-points and a cutoff of 540 eV", "whole_molecule": {"held_by": "no bond or hydrogen bond, going by distances", "shortest_distances_Å": {"its Cl to an inhibitor's H": 2.72}, "height_of_its_Mo_above_the_undisturbed_layer's_highest_heavy_atom_Å": -1.1, "bader_charge_of_the_bound_molecule_e": -0.35, "binding_energy_eV": {"r²SCAN+rVV10": -0.84, "rev-vdW-DF2": -0.71, "optB88-vdW": -1.02, "spread": "0.31 eV (37%)"}, "vibrations": "estimated", "desorption": {"log10_prefactor_per_second_at_400_C": 16.4, "log10_rate_constant_per_second": {"r²SCAN+rVV10": [9.7, 11.2, 12.2], "rev-vdW-DF2": [10.9, 12.2, 12.9], "optB88-vdW": [8.0, 9.9, 11.1], "spread": [2.9, 2.3, 1.8]}}}, "other_reactions": [{"equation": "MoO₂Cl₂ → MoO₂Cl* + Cl*", "r²SCAN+rVV10": {"reaction_energy_eV": -0.13}, "notes_on_the_results": {"doubts": ["It rises to its products, with no saddle.", "At 400 °C its product mostly falls back."]}}]}, "Al₂O₃": {"note": "These take the layer as given, though r²SCAN+rVV10 doesn't show it to stay at 250 or 400 or 550 °C.", "cell": "1.11 nm², with 235 atoms in the slab and its layer, 1×1 k-points and a cutoff of 540 eV", "doubts": ["Some of these results are doubtful; see the notes after them."], "whole_molecule": {"held_by": "bonding of its Mo to an inhibitor's O and hydrogen bonding of its Cl to an inhibitor's H", "shortest_distances_Å": {"its Cl to an inhibitor's H": 2.04, "its Mo to an inhibitor's O": 2.11}, "height_of_its_Mo_above_the_undisturbed_layer's_highest_heavy_atom_Å": -7.3, "bader_charge_of_the_bound_molecule_e": -0.13, "binding_energy_eV": {"r²SCAN+rVV10": -0.96, "rev-vdW-DF2": -0.68, "optB88-vdW": -0.94, "HSE06-D3(BJ)": -0.92, "ωB97M-V": -1.12, "spread": "0.44 eV (46%)"}, "vibrations": "estimated", "desorption": {"log10_prefactor_per_second_at_400_C": 17.3, "log10_rate_constant_per_second": {"r²SCAN+rVV10": [9.0, 10.9, 12.0], "rev-vdW-DF2": [11.7, 13.0, "at once"], "optB88-vdW": [9.2, 11.0, 12.2], "HSE06-D3(BJ)": [9.4, 11.2, 12.3], "ωB97M-V": [7.4, 9.6, 11.0], "spread": [3.4, null]}}}, "notes_on_the_results": {"doubts": ["A proton of the surface has already moved in the bound state, from which no path was searched, so a barrier from it is an upper limit, and a rate that waits on it a lower one.", "The search met a form of the layer that lies 0.34 eV below the one that it was given, and its energies count from that.", "Other bonds changed too, or an inhibitor was pushed up, and the energies include that."]}}}, "comparison": {"about": "These are calculated steps on ideal slabs, and no forecast of whether or where a film grows, even where the methods agree. A rule that we built on such steps called 22 of 50 published cases of selective deposition rightly (44%), where always saying “no selectivity” gets 25. What follows comes from the same states as the rates above. The precursor's uptake is how often an empty site gains it for at least a second. Where the bound molecule stays that long, every collision is assumed to count, less any that a calculated saddle before that state turns back. Otherwise it's the collisions times the chance of its likeliest reaction that leaves its central atom there. It has a range where a product can fall back or carry that atom off, or where the whole molecule, if it ignored its neighbours, would fill most sites but leaves within a second, as the further step that uses that state up takes a second or no time. Where r²SCAN+rVV10 has a by-product leave within that second, its calculated exit is the further step, and gives no range. By our own criterion the inhibitor stays where a lone molecule takes the layer's form within 100 s at 100 Pa, and then can't return to the gas within a second. A form that loses an H to a metal, or an acidic one to a bare metallic nitride's N or a metal's adsorbed O (whose hop to the metal is assumed), stays instead unless it's over 0.2 eV uphill in free energy, with that H adsorbed or gone as H₂ at 0.1 Pa, and always where we lack the H's energy. The layer is then taken to be complete, unless heat removes one of its molecules, or takes one over the top of a scission on a metal (other than a β hydrogen's), within a second, which may only thin it, and the precursor then has no rate. Nor has it where a form that wouldn't last crosses such a top, or loses one of two fragments other than H, sooner than it returns to the gas. Otherwise, where no form stays the surface is taken to be clean, though a few molecules may still break there, and where only another form does, whose layer wasn't calculated, the precursor has no rate. A layer is full by our own cut-off on what a further molecule gains, and a missing molecule's site is as it was before the inhibitor came. Further bonds, cross-links and reactions of a molecule's leftover ligands are left out, and only a few sorts of loss were searched. A form that has given off a by-product is assumed not to return, though on a hydroxylated oxide it might, by taking a neighbouring OH's proton.", "the_inhibitor's_fate": {"TiN(100)": {"note": "These leave out a possible way of decomposing, which wasn't searched.", "r²SCAN+rVV10": ["stays", "stays", "thins or decomposes"], "rev-vdW-DF2": ["stays", "stays", "thins or decomposes"], "optB88-vdW": ["stays", "thins or decomposes", "thins or decomposes"]}, "Al₂O₃": {"r²SCAN+rVV10": ["is thinned by heat", "stays in another form", "stays in another form"], "rev-vdW-DF2": ["is thinned by heat", "stays in another form", "stays in another form"], "optB88-vdW": ["is thinned by heat", "stays in another form", "stays in another form"], "HSE06-D3(BJ)": ["is thinned by heat", "stays in another form", "stays in another form"], "ωB97M-V": ["is thinned by heat", "stays in another form", "stays in another form"]}}, "at_400_C": {"the inhibitor": "By r²SCAN+rVV10, on TiN(100) the inhibitor stays, and on Al₂O₃ it stays in another form. On TiN(100) heat breaks up a better-held molecule of the layer in very roughly 10^2 s (4 PC₈H₁₈O₃* → P₂C₁₆H₃₄O₅* + PC₈H₁₉O₃* + PC₈H₁₇O₃* + H₂O*, +1.5 eV), though its fragments may rejoin. What that leaves can differ from the calculated gap. On TiN(100) the layer may decompose far sooner than calculated, by a scission that wasn't searched. By optB88-vdW, on TiN(100) it thins or decomposes."}}, "run_times": {"about": "Measured hours of all the calculations that this pair draws on, most of which other records share. A card is a GPU.", "programs": ["dft", "dft", "PET-MAD-S 1.6.0", "dft-python", "simple-dftd3 1.7"], "r²SCAN+rVV10": {"core_hours": 4289.48}, "rev-vdW-DF2": {"core_hours": 332.19}, "optB88-vdW": {"core_hours": 349.57}, "HSE06-D3(BJ)": {"core_hours": 63.42, "card_hours": 0.01}, "ωB97M-V": {"core_hours": 299.06, "card_hours": 0.02}, "searches, and other runs": {"core_hours": 1774.44, "card_hours": 0.45}}}